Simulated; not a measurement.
{"formula": "Sr3Ga2As4", "space_group": "C2/c", "property": "surface energy and band edges", "of": {"face": "(1 1 0)", "termination": "As, with Ga at 0.10 Å beneath it as cut"}, "method": {"name": "r²SCAN+rVV10 on a slab, with HSE06 for the band edges that are marked so", "program": "dft", "known_error": "In our tests on ten faces, ionisation energies were on average 0.4 eV off in HSE06 and 0.8 in r²SCAN, and up to 1.1 and 1.7 too low (MgO), and seven faces' affinities 0.3 and 0.4 eV off on average, and up to 0.9 and 1.2; the surface energy is untested."}, "notes": ["The cut breaks 10.3 Sr–As (3.05 to 3.11 Å) and 3.4 Ga–As (2.54 Å) bonds per nm², for the two new faces together.", "The slab is bare and stoichiometric. A learned potential (PET-OMat) chose its cut and starting positions, from which r²SCAN+rVV10 relaxed it, with its middle held. A reconstruction may have been missed."], "caution": "The crystal's structure or ground state is in some doubt; see the notes after the results.", "structure": {"cell": {"a": 13.494, "b": 10.486, "c": 6.786, "beta": 90.34}, "sites": [["Sr", "4e", 0, 0.1003, 0.25], ["Sr", "8f", 0.1231, 0.3727, 0.9656], ["Ga", "8f", 0.2037, 0.1206, 0.583], ["As", "8f", 0.1169, 0.3249, 0.477], ["As", "8f", 0.1563, 0.0848, 0.9282]], "relaxed_in": "r²SCAN+rVV10", "starting_structure": "a calculated one from the Materials Project", "slab": {"atoms": 54, "thickness_A": 24.8, "surface_cell": {"a": 6.79, "b": 8.54, "gamma": 89.7}}}, "values": {"surface_energy_J_per_m2": 0.76, "ionisation_energy_eV": 3.65, "electron_affinity_eV": 2.58, "ionisation_energy_hse06_eV": 3.74, "electron_affinity_hse06_eV": 2.39, "gap_at_face_eV": 1.07, "tensile_surface_stress_averaged_over_directions_N_per_m": 0.9, "outer_atoms_move_out_from_slab_middle_A": {"As": 0.18}}, "ground_state": {"method": "r²SCAN+rVV10", "program": "dft", "energy_above_hull_meV_per_atom": 0, "magnetic_order": "none"}, "notes_on_the_results": {"notes": ["Another cut of this face gives 0.8 J/m².", "The remaining notes are on the crystal's structure and ground state.", "At its size, the gap in r²SCAN+rVV10 is typically 20 to 40% too narrow, by our tests, and can be under half the real one."]}, "run_times": {"this_property": ["The learned potential PET-OMat, first guess at the structure, which DFT may not use (18 atoms): 8 s on 4 vCPUs (AMD EPYC).", "The learned potential PET-OMat, screening and relaxations of candidate slabs, 3 runs (at most 128 atoms): from 65 s (1 face) to 4.3 min (13 faces) on 16 vCPUs, summing to 7.2 min.", "r²SCAN+rVV10 relaxation in a fixed cell (72 atoms, 4 k-points, cell with vacuum, 5 steps): 88 s on 16 vCPUs (AMD EPYC).", "r²SCAN+rVV10 single point (72 atoms, 4 k-points, cell with vacuum): 61 s on 16 vCPUs (Intel Xeon).", "r²SCAN+rVV10 single point, 2 runs: 13 s (18 atoms, 32 k-points) and 48 s (36 atoms, 40 k-points) on 4 vCPUs (AMD EPYC 9R45).", "r²SCAN+rVV10 relaxation in a fixed cell, 6 runs (cell with vacuum): from 29 s (36 atoms, 6 k-points, 5 steps) to 4.7 min (108 atoms, 6 k-points, 6 steps) on 16 vCPUs (AMD EPYC), summing to 9.8 min.", "r²SCAN+rVV10 relaxation in a fixed cell (36 atoms, 6 k-points, cell with vacuum, 5 steps): 4 s on one H100 GPU.", "r²SCAN+rVV10 single point, 18 runs: from 14 s (36 atoms, 4 k-points, cell with vacuum) to 9.2 min (108 atoms, 28 k-points, cell with vacuum) on 16 vCPUs, summing to 29 min.", "r²SCAN+rVV10 single point, 2 runs (18 atoms): 15 s (3×3×3 k-mesh) and 20 s (36 k-points) on 4 vCPUs.", "r²SCAN+rVV10 single point with band energies, 4 runs (cell with vacuum): from 83 s (54 atoms, 9 k-points, bands at 20 k-points) to 9.5 min (108 atoms, 8 k-points, bands at 17 k-points) on 16 vCPUs (AMD EPYC), summing to 16 min.", "r²SCAN+rVV10 single point with band energies, 2 runs (18 atoms, bands at 1 k-point): 16 s (16 k-points) and 23 s (36 k-points) on 4 vCPUs (AMD EPYC).", "HSE06 single point with band energies (18 atoms, 36 k-points, bands at 3 k-points): 38 s on 32 vCPUs (AMD EPYC).", "HSE06 single point, 4 runs (cell with vacuum): from 58 s (36 atoms, 4 k-points) to 3.6 min (72 atoms, 2 k-points) on 16 vCPUs (AMD EPYC), summing to 8.3 min.", "Together these used 20 vCPU-hours and 4 s of an H100.", "These runs were for 5 cuts of its faces together."]}}